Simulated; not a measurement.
{"formula": "Rb2CaZn2O4", "space_group": "C2/m", "property": "orbital make-up of the electronic states", "method": {"name": "r²SCAN, with Löwdin's projections of the states", "program": "our DFT code", "known_error": "In our tests on 61 crystals, our DFT code and VASP agreed within 0.05 eV on a centre and 1 point on a share nine times in ten, but another choice of orbitals often changes a share by 10 to 60% of itself, and typically moves a centre by 0.1 eV, or by 0.3 for an early metal's d and 0.7 for a metal's p."}, "notes": ["Our DFT code projects the states on free atoms' orbitals, made orthogonal by Löwdin's method, and our own script averages over energy, so counts and shares are approximate.", "A shell's centre is the mean energy of the middle 80% of its filled states, over all its element's atoms, and its marks are the means around their 10% and 90% points. Its count includes its share of the bonds, so a formally empty shell has one too.", "What a shell has below the lowest energy that is counted, as in the 2s bands of N, O and F, is left out, so its count can be short.", "In our tests against measurement (in arXiv:1505.05245 and arXiv:2007.11150), r²SCAN put the d states of Zn and Cd 1.6 to 3.2 eV too high.", "Energies are from the valence-band top, and states are counted down to −12 eV, or −17 for Rb 4p and Zn 3d. A shell may have gaps between its marks, so its centre is a mean and needn't be a level. Weight in a distant band can pull a mark far out, and the centre too.", "The shares of the highest filled and the lowest empty state are means over any states that are degenerate with them. Those within 0.3 eV can differ, since a flatter band nearby can outweigh that state.", "The empty d shell of Ca is projected on for the shares, and not for the counts.", "The d shell of Ca is wide enough to take in part of the neighbours' states, so its weight in the filled states can be too high.", "These states are calculated without spin–orbit coupling, which would split Rb 4p.", "The remaining notes are on the crystal's structure and ground state.", "The gap in r²SCAN is typically 20 to 30% too narrow, by our tests."], "caution": "Some of these results are doubtful; see the notes after them.", "values": {"filled_shells": {"Rb 4p": {"electrons_per_atom": 6.0, "centre_eV": -10.38, "lower_mark_eV": -10.9, "upper_mark_eV": -9.9}, "Zn 3d": {"electrons_per_atom": 9.9, "centre_eV": -5.03, "lower_mark_eV": -5.7, "upper_mark_eV": -2.9}, "O 2p": {"electrons_per_atom": 5.4, "centre_eV": -1.64, "lower_mark_eV": -4.7, "upper_mark_eV": -0.3}}, "shares_within_0.3_eV_of_the_valence_band_top_percent": {"O 2p": 90, "Zn 3d": 6, "Ca 3d": 1, "the rest": 3}, "shares_within_0.3_eV_of_the_conduction_band_bottom_percent": {"O 2p": 10, "Ca 3d": 3, "the rest": 86}, "shares_of_the_highest_filled_state_percent": {"O 2p": 91, "Zn 3d": 6, "the rest": 2}, "shares_of_the_lowest_empty_state_percent": {"O 2p": 7, "Ca 3d": 3, "the rest": 89}}, "structure": {"cell": {"a": 13.419, "b": 3.479, "c": 6.605, "beta": 108.72}, "sites": [["Rb", "4i", 0.1261, 0, 0.5274], ["Ca", "2a", 0, 0, 0], ["Zn", "4i", 0.3293, 0, 0.0259], ["O", "4i", 0.2033, 0, 0.1392], ["O", "4i", 0.4705, 0, 0.2124]], "relaxed_in": "r²SCAN", "starting_structure": "a calculated one from the Alexandria database"}, "ground_state": {"method": "r²SCAN", "program": "our DFT code", "energy_above_hull_meV_per_atom": 33, "magnetic_order": "none"}, "notes_on_the_results": {"notes": ["The highest energy at which Rb 4p holds most of the states is −9.75 eV, and the next band begins 3.95 eV above that.", "The rest of the states lies in shells that aren't named, such as most elements' outer s, or in no orbital, as between the atoms. At the conduction-band bottom it is so large that the named shells are a poor description. Most metals' empty p shells aren't projected on, so their neighbours' counts and shares take in part of that weight."]}, "run_times": {"this_property": ["Our DFT code, r²SCAN single point with density of states, 2 runs (9 atoms, 256 k-points, 2,601-point k-mesh for the density of states): 39 to 52 s each on 16 vCPUs (Intel Xeon).", "Of these, the runs added for the analysis of the shells (methods run: r²SCAN) used 10 vCPU-minutes.", "Of these, the runs added for the analysis of the band edges (methods run: r²SCAN) used 14 vCPU-minutes.", "A calculation may also rest on runs that weren't added for it."]}}